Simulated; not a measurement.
{"formula": "CeOs4P12", "space_group": "Im-3", "property": "the elastic constants, and the bulk, shear and Young's moduli", "method": {"name": "small strains, starting from the crystal as relaxed in AM05", "program": "VASP 6.6.1", "run_in": "AM05", "as_run": ["VASP strained the relaxed crystal, in AM05."], "in_general": "The cell is strained slightly along each independent direction, its atoms are relaxed, and the elastic constants are read from the stresses, in the ground state's own method and magnetic order. The moduli are Hill's means for a dense polycrystal at 0 K. They say how a perfect crystal gives at first, and nothing of when it yields or breaks. Our DFT code, VASP or ABINIT gives the forces and stresses, and our own scripts fit the constants to them. Outside our DFT code they also relax the atoms, and they correct VASP's stress for its cutoff."}, "notes": ["VASP strained the relaxed crystal, in AM05."], "structure": {"cell": {"a": 8.026}, "sites": [["Ce", "2a", 0, 0, 0], ["Os", "8c", 0.25, 0.25, 0.25], ["P", "24g", 0, 0.144, 0.3552]], "relaxed_in": "AM05", "starting_structure": "a calculated one from the Materials Project"}, "values": {"bulk_modulus_in_GPa": 195, "shear_modulus_in_GPa": 125, "Young's_modulus_in_GPa": 310}, "notes_on_the_results": {"notes": ["Elastic constants in GPa (atoms relaxed under strains of about 1%): C₁₁ = 368, C₁₂ = 108, C₄₄ = 122.", "A polycrystal, by Hill's mean: bulk modulus 195 GPa, shear modulus 125 GPa, Young's modulus 310 GPa, Poisson's ratio 0.24."]}, "run_times": {"this_calculation": ["The learned potential PET-OMat, finite-difference Hessian to precondition DFT's relaxation, 2 runs (17 atoms): 12 to 13 s each on 4 vCPUs (AMD EPYC).", "VASP, AM05 relaxation in a fixed cell for the elastic constants, 2 runs (17 atoms, 9×9×9 k-mesh, 3 steps): 18 to 24 min each on 32 vCPUs (Intel Xeon).", "Together these used 22 vCPU-hours."]}}